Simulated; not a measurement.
{"formula": "MgRhAl3", "space_group": "Pnma", "property": "plasma frequency and Fermi velocity", "method": {"name": "r²SCAN", "program": "The DFT code and BoltzTraP2 26.3.1", "known_error": "In our tests on 28 metals, its plasma frequencies missed the measured ones by 13% in the median and were mostly too high, most of all in the magnets Fe and FeSn, at 1.7 and 2.6 times the measured."}, "notes": ["BoltzTraP2 interpolated the bands from 1872 irreducible k-points. The sums over the Fermi surface are at 300 K, without spin–orbit coupling. The plasma frequency is Drude's, unscreened. All electrons are taken to have one mean free path λ, which isn't calculated. Correlations that make electrons heavier are left out."], "structure": {"cell": {"a": 8.433, "b": 3.677, "c": 10.991}, "sites": [["Mg", "4c", 0.1575, 0.25, 0.0115], ["Rh", "4c", 0.1548, 0.25, 0.6307], ["Al", "4c", 0.0444, 0.25, 0.4142], ["Al", "4c", 0.318, 0.25, 0.2829], ["Al", "4c", 0.4313, 0.25, 0.717]], "relaxed_in": "r²SCAN", "starting_structure": "a calculated one from the Alexandria database"}, "values": {"plasma_frequency_eV": 4.42, "rms_fermi_velocity_1e5_m_per_s": 6.24, "resistivity_times_mean_free_path_1e-16_ohm_m2": 16.7, "lowest_plasma_frequency_eV": 3.42, "highest_plasma_frequency_eV": 5.91, "resistivity_times_mean_free_path_along_best_axis_1e-16_ohm_m2": 9.56, "resistivity_times_mean_free_path_along_worst_axis_1e-16_ohm_m2": 27.0}, "ground_state": {"method": "r²SCAN", "program": "dft", "energy_above_hull_meV_per_atom": 87, "magnetic_order": "none"}, "notes_on_the_results": {"notes": ["The plasma frequency is 5.91 eV along b, 3.47 along a and 3.42 along c, with a root mean square of 4.42. On their own k-mesh, these sums have 0.33 states per eV and atom at the Fermi level.", "The resistivity times λ is 9.56 × 10⁻¹⁶ Ω m² along b, 26.1 along c and 27.0 along a, with a harmonic mean of 16.7."]}, "run_times": {"this_property": ["r²SCAN single point with band energies, 10 runs (20 atoms, 144 k-points): from 11 s (bands at 50 k-points) to 39 s (bands at 320 k-points) on 16 vCPUs, summing to 4.1 min.", "BoltzTraP2, band interpolation and Boltzmann transport, 5 runs (20 atoms): from 4 s (12 bands, 50 irreducible k-points) to 23 s (14 bands, 1,872 irreducible k-points) on 4 vCPUs (Intel Xeon), summing to 48 s.", "Together these used 69 vCPU-minutes."]}}